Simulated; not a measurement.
{"formula": "C5H9NO3S", "space_group": "P-1", "property": "relaxed structure and formation energy", "method": {"name": "r²SCAN+rVV10", "program": "dft", "known_error": "On molecular and organic crystals with hydrogen in our tests, none with a Hubbard U, it put 14 formation energies 0.1 eV per atom below their measured enthalpies, and made volumes 5% too small, on average. Its competing phases and elements may have used any of our builds. Put on one zero, their energies agreed within 0.13 meV per atom in nine of ten, but about one magnetic run in fifty ended in another state."}, "notes": ["The hull is built from a list of measured and predicted phases of these elements, in the same method. Most of those were relaxed by a learned potential and then loosely by DFT, which in a few left the potential's cell as it was.", "The formation energy leaves out zero-point energy, which matters with so much hydrogen.", "The cohesive energy is relative to free atoms, and not to free molecules.", "An organic compound can lie far above the hull and still keep, since its bonds change only over high barriers.", "The groups are judged by their atoms' distances, and leave out bonds to metals.", "A label such as C1 counts that element's sites, in the structure's order.", "The formation energy is relative to graphite, H₂ molecules, O₂ molecules, N₂ molecules and orthorhombic S₈.", "In a crystal of molecules, the gap in r²SCAN+rVV10 was typically 35 to 45% narrower than by G₀W₀ in our tests."], "caution": "Some of these results are doubtful; see the notes after them.", "values": {"formation_energy_eV_per_atom": -0.31, "energy_above_hull_meV_per_atom": 286, "cohesive_energy_eV_per_atom": 4.31, "band_gap_eV": 2.82, "gap_is_direct": false, "least_direct_gap_eV": 2.94, "density_g_per_cm3": 1.53, "volume_Å3_per_atom": 9.35, "magnetic_order": "none", "covalent_groups_of_non_metals_per_formula_unit": {"C5H9NO3S": 1}, "dimensions_of_bonding": 0, "is_polar": false, "nearest_neighbours_Å": {"H–O": 0.99, "C–H": 1.09, "C–O": 1.21, "C–N": 1.29, "C–S": 1.74}, "neighbours": {"C1": "2 O at 1.21 and 1.33 Å (125° apart) and 1 C at 1.50 Å", "C2": "3 H at 1.09 Å and 1 S at 1.81 Å", "C3": "1 N at 1.29 Å, 1 C at 1.50 Å (N–C–C 115°) and 1 S at 1.74 Å", "C4": "3 H at 1.09 Å and 1 C at 1.50 Å", "C5": "2 H at 1.09 Å (108° apart), 1 O at 1.46 Å and 1 C at 1.50 Å (O–C–C 107°)", "H1, H2, H3, H4, H6, H7, H8 and H9": "1 C at 1.09 Å", "H5": "1 O at 0.99 Å, facing 1 N at 1.87 Å (O–H···N 143°)", "O1": "2 C at 1.33 and 1.46 Å (116° apart)", "O2": "1 C at 1.21 Å", "O3": "1 H at 0.99 Å and 1 N at 1.37 Å", "N": "1 C at 1.29 Å and 1 O at 1.37 Å (C–N–O 115°)", "S": "2 C at 1.74 and 1.81 Å (105° apart)"}, "lowest_mixture_of_other_formulas": [{"formula": "H2O", "space_group": "R-3", "share_of_atoms": 0.368, "formation_energy_eV_per_atom": -1.067, "structure_is_from": "the Materials Project"}, {"formula": "C", "share_of_atoms": 0.254}, {"formula": "(NH4)2CO3·H2O", "space_group": "Pnma", "share_of_atoms": 0.149, "formation_energy_eV_per_atom": -0.855, "structure_is_from": "OQMD"}, {"formula": "(NH4)2S5", "space_group": "P2_1/c", "share_of_atoms": 0.132, "formation_energy_eV_per_atom": -0.3, "structure_is_from": "the Materials Project"}, {"formula": "(NH4)2S", "space_group": "Fm-3m", "share_of_atoms": 0.097, "formation_energy_eV_per_atom": -0.377, "structure_is_from": "OQMD"}], "energy_above_that_mixture_meV_per_atom": 286}, "measured": ["Measured at 293 K: a = 5.278 Å, b = 8.235 Å, c = 9.667 Å, α = 95.26°, β = 103.68° and γ = 102.16° (Cousson and Coustard, Zeitschrift für Kristallographie - New Crystal Structures 214, 469, 1999; COD 8101558). The relaxed volume is 10.0% smaller. In the measured cell, the relaxed fractional coordinates put the farthest atom 0.73 Å from its measured place.", "Measured: volume 10.39 Å³/atom (293 K, diffraction)."], "structure": {"cell": {"a": 5.146, "b": 7.613, "c": 9.454, "alpha": 90.3, "beta": 103.07, "gamma": 99.71}, "sites": [["C", "2i", 0.0046, 0.2834, 0.3867], ["C", "2i", 0.0992, 0.7803, 0.9526], ["C", "2i", 0.2652, 0.8205, 0.69], ["C", "2i", 0.316, 0.3211, 0.77], ["C", "2i", 0.3191, 0.348, 0.613], ["H", "2i", 0.0425, 0.1355, 0.0992], ["H", "2i", 0, 0.3584, 0.0582], ["H", "2i", 0.1786, 0.8241, 0.0666], ["H", "2i", 0.1408, 0.3663, 0.7954], ["H", "2i", 0.2855, 0.9478, 0.409], ["H", "2i", 0.3121, 0.1813, 0.7963], ["H", "2i", 0.3246, 0.487, 0.5851], ["H", "2i", 0.4902, 0.3032, 0.5826], ["H", "2i", 0.4986, 0.401, 0.8375], ["O", "2i", 0.0711, 0.2426, 0.5258], ["O", "2i", 0.1389, 0.3947, 0.3295], ["O", "2i", 0.3423, 0.0093, 0.3261], ["N", "2i", 0.4042, 0.9035, 0.6057], ["S", "2i", 0.3946, 0.8137, 0.8761]], "relaxed_in": "r²SCAN+rVV10", "before_relaxation": {"source": "a measured one from the Crystallography Open Database", "space_group": "P-1", "cell": {"a": 5.278, "b": 8.235, "c": 9.667, "alpha": 95.26, "beta": 103.68, "gamma": 102.16}, "sites": [["C", "2i", 0.0087, 0.2836, 0.4169], ["C", "2i", 0.085, 0.7822, 0.9194], ["C", "2i", 0.2537, 0.8253, 0.6689], ["C", "2i", 0.317, 0.3228, 0.7917], ["C", "2i", 0.328, 0.3466, 0.6435], ["H", "2i", 0.0227, 0.1299, 0.1008], ["H", "2i", 0.0307, 0.3298, 0.1283], ["H", "2i", 0.1392, 0.7836, 0.0263], ["H", "2i", 0.1579, 0.3547, 0.8134], ["H", "2i", 0.2375, 0.9433, 0.3825], ["H", "2i", 0.3099, 0.2023, 0.8032], ["H", "2i", 0.3332, 0.4672, 0.6327], ["H", "2i", 0.4852, 0.3149, 0.6225], ["H", "2i", 0.4856, 0.3952, 0.861], ["O", "2i", 0.0837, 0.241, 0.5456], ["O", "2i", 0.1322, 0.3986, 0.3744], ["O", "2i", 0.3496, 0.0071, 0.3257], ["N", "2i", 0.3969, 0.9026, 0.5942], ["S", "2i", 0.3754, 0.8313, 0.8531]]}}, "notes_on_the_results": {"notes": ["DFT reaches this structure both by itself and after a learned potential has taken the relaxation's first steps. No distortion of lower symmetry was looked for, except any that an order of spins or orbitals brings, so the crystal may be unstable against one.", "The crystal's relaxation moved far from the starting structure.", "Its volume ends 10% smaller and its cell's b ends 8% shorter than in the measured structure from which it began. The calculation leaves out thermal and zero-point expansion.", "The strongest bonds, judged by their lengths, form separate C₅H₉O₃NS groups, and the shortest contact between those is H–N at 1.87 Å. Between atoms other than H it is O–N at 2.73 Å.", "Another structure of this formula, a measured one (COD 7210398) in space group P1, made of separate C₅H₉O₃NS molecules whose atoms are bonded differently, lies 152 meV per atom below the crystal. That structure has a formation energy of −0.462 eV per atom and 8.9 Å³ per atom, and is listed with 19 atoms in its primitive cell. On its own mesh of k-points, that structure's gap is 4.5 eV in r²SCAN+rVV10.", "No moments survive from a start with parallel spins.", "The band gap is indirect, from Γ to the zone-boundary point k = (0.5, 0, −0.5). The least direct gap lies at a point near k = (−0.3, 0.11, 0.15). Here k is in the reciprocal axes of the conventional cell."]}, "run_times": {"relaxation_and_ground_state": ["The learned potential PET-MAD, first guess at the structure, which DFT may not use (38 atoms): 33 s on 4 vCPUs (AMD EPYC).", "r²SCAN+rVV10 single point, 2 runs (38 atoms, 24 k-points, spin-polarised): 7 to 10 s each on 16 vCPUs (AMD EPYC).", "r²SCAN+rVV10 relaxation, 6 runs (38 atoms): from 9 s (32 k-points, 2 steps) to 42 s (30 k-points, 18 steps) on 16 vCPUs (AMD EPYC), summing to 2.2 min.", "r²SCAN+rVV10 single point with band energies, 2 runs (38 atoms, 32 k-points): 7 s (bands at 45 k-points) and 19 s (bands at 131 k-points) on 16 vCPUs (AMD EPYC).", "Together these used 49 vCPU-minutes."]}}